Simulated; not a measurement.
{"formula": "Ag6SbAsS6", "space_group": "R3", "property": "lattice thermal conductivity", "of": {"temperature_K": 600}, "method": {"name": "the phonons' Boltzmann equation with three-phonon, four-phonon and isotope scattering, and wave-like tunnelling between branches, on forces from r²SCAN", "program": "The DFT code, phono3py 4.13 and FourPhonon 1.3, with our own scripts for the force constants", "known_error": "In our tests near 300 K, some in PBEsol, crystals that were too anharmonic for this method or had imaginary modes came out at 0.3 to 4 times the measured value."}, "notes": ["Sb and As are ordered here on sites with like surroundings, over which a real sample may mix them at random. The conductivity is the ordered model's. Scattering by disorder is left out, so the disordered alloy's may be several times lower, above all where it mixes unlike masses.", "An element's sites are numbered in the order in which the structure lists them.", "Wavevectors q are in the reciprocal axes of the conventional cell. After ≡ comes the shortest equivalent one.", "The values leave out spin–orbit coupling.", "The remaining notes are on the crystal's structure and ground state.", "r²SCAN puts Cu's and Ag's filled d levels too high, so such a compound's gap is typically 0.6 to 1.1 eV too narrow, and can close."], "caution": "Some of these results are doubtful; see the notes after them.", "structure": {"cell": {"a": 10.862, "c": 9.166}, "sites": [["Ag", "9b", 0.027, 0.6111, 0], ["Ag", "9b", 0.0453, 0.4046, 0.4709], ["Sb", "3a", 0, 0, 0.1154], ["As", "3a", 0, 0, 0.6011], ["S", "9b", 0.2137, 0.1028, 0.4823], ["S", "9b", 0.2098, 0.7704, 0.648]], "relaxed_in": "r²SCAN", "starting_structure": "a calculated one from the Materials Project"}, "values": {"conductivity_W_per_m_K": null}, "ground_state": {"method": "r²SCAN", "program": "dft", "energy_above_hull_meV_per_atom": 7, "magnetic_order": "none"}, "notes_on_the_results": {"notes": ["The conductivity isn't settled, since in displacements as large as thermal motion's at 600 K the cubic forces are 35.8% of the harmonic ones, and we trust force constants of the lattice at rest only up to 30%. The fitted force constants give no imaginary phonon.", "Its phonons' widths are on average 61.8% of their frequencies, counting none as over 100%, where we trust this perturbation theory only up to 8%. Without four-phonon scattering, whose calculated rates are unsure once they are so high, the mean width would be 36.3%. The solution itself came to 0.32 W/(m K), as a mean over directions. That and the figures below may be far off, and count as no values. In our tests, crystals that were too anharmonic mostly came out at 0.4 to 0.9 times their measured conductivities, but CuI at 4 times. The force constants were fitted to the forces in 100 randomly displaced supercells, with Born charges found by perturbation theory with r²SCAN.", "By direction, the solution came to 0.34 W/(m K) in the plane of a and b, and 0.29 along c.", "The heat capacity is 1.83 MJ/(m³ K). In displacements as large as classical thermal motion's, the cubic forces are 36% of the harmonic ones. The strongest bonds set that figure, which says little of a loosely held atom. Over all the modes, most of which carry little heat, the phonons' widths are on average 61.8% of their frequencies, and would be 36.3% without four-phonon scattering. Four-phonon collisions make 52% of the scattering of those that carry the heat.", "Half of the heat is carried by phonons below 106 cm⁻¹, and nine tenths below 235, in a spectrum that reaches 359 and whose widest gap runs from 147 to 189. Half is carried by free paths of over 0.08 nm, in modes that hold 6.1% of the heat capacity. Half is carried by phonons that are faster than 0.67 km/s, and half by those that live longer than 0.14 ps. These medians follow whichever modes still carry the heat, so more scattering can raise them.", "By frequency, in steps of 50 cm⁻¹ from zero, the shares of the heat are 30, 17, 29, 1, 15 and 3%, with 4% above 300. By branch, counted from the lowest at each wavevector, the first 6 carry 11, 11, 4, 1, 0 and 1%, and the other 36 together 74%.", "These are the 8 modes with the largest shares of the heat on this mesh of 525 wavevectors, each with its number of equivalent wavevectors, its frequency, speed and lifetime, and their joint share: branch 1 at q = (1/5, 0, 1/7), ×6, 10 cm⁻¹, 1.1 km/s, 1.1 ps, 3.1%; branch 1 at q = (1/5, 0, 0), ×6, 8 cm⁻¹, 1.1 km/s, 0.74 ps, 2.7%; branch 2 at q = (1/5, 0, 1/7), ×6, 12 cm⁻¹, 1.3 km/s, 0.58 ps, 2.2%; branch 2 at q = (1/5, 0, 0), ×6, 10 cm⁻¹, 1.3 km/s, 0.45 ps, 2.2%; branch 3 at q = (0, 0, 1/7), ×2, 13 cm⁻¹, 2.3 km/s, 0.52 ps, 2.0%; branch 2 at q = (0, 0, 1/7), ×2, 6 cm⁻¹, 1.2 km/s, 1.8 ps, 1.8%; branch 1 at q = (0, 0, 1/7), ×2, 6 cm⁻¹, 1.2 km/s, 1.4 ps, 1.4%; branch 1 at q = (0, 1/5, 1/7), ×6, 9 cm⁻¹, 0.88 km/s, 0.43 ps, 0.8%. The modes nearest Γ also stand for the longer waves that the mesh misses, so their shares, and those of the lowest frequencies, depend on the mesh. The four-phonon rates are sampled at random, so the lifetime and share of a mode that is scattered mostly that way can be far off.", "It would be 6% higher without four-phonon scattering, the same with one isotope of each element, and the same by relaxation times, which treat every collision as resisting the flow. Tunnelling between modes gives 97% of it, or 0.31 W/(m K), which is left out of the shares of the heat above. In grains of 100 nm, whose walls scatter every phonon, it is 0.32 W/(m K), or 100% as much. That includes 0.31 W/(m K) of tunnelling, which was calculated again with the walls' scattering added to the modes' widths. Of the heat in those grains, tunnelling aside, half is carried below 106 cm⁻¹ and nine tenths below 235, and the lowest three branches carry 25%. With tunnelling, the conductivity within such a grain is 0.34 W/(m K) along a, 0.34 along b and 0.29 along c. Tunnelling isn't calculated again for the mean values without four-phonon scattering and with one isotope of each element, but is held at 0.31 W/(m K).", "By the fitted force constants, the lowest optical mode at Γ is 24 cm⁻¹, moving the atoms mostly perpendicular to c, with 89% of its kinetic energy on Ag (68% on Ag2 and 21% on Ag1); and the lowest mode of the waves that double the cell, at q = (0, 1/2, 1) ≡ (1/2, 1/2, 0), is 19 cm⁻¹, with 90% of its kinetic energy on Ag (52% on Ag2 and 38% on Ag1). Under 40 cm⁻¹ the fit can be off by tens of cm⁻¹, and can hide a weak instability. A mode can be low because its atoms are heavy, so these shares needn't show which atom is held most loosely.", "At 600 K its phonons are strongly damped. Heat then also shifts their frequencies, which is left out, and can change the value by a third or more.", "A separate calculation of its harmonic spectrum, by frozen waves, found no imaginary mode at its own wavevectors."]}, "run_times": {"this_property": ["Drawing of randomly displaced supercells: 1 s on 4 vCPUs (AMD EPYC).", "r²SCAN single point, 94 runs: from 8 s (56 atoms, 4 k-points) to 32 s (70 atoms, 12 k-points) on 16 vCPUs (AMD EPYC), summing to 23 min.", "r²SCAN single point, 10 runs (42 atoms, 6 k-points): 21 to 23 s each on 4 vCPUs (AMD EPYC), summing to 3.6 min.", "r²SCAN DFPT permittivity and Born charges with their ground state (14 atoms, 54 k-points, further k-points of its own for the field's response): 25 s on 16 vCPUs (AMD EPYC).", "phono3py and FourPhonon, phonon Boltzmann transport with three-phonon scattering and randomly sampled four-phonon processes, after a fit of force constants to given forces (14 atoms, 525 three-phonon q-points): 4.5 min on 16 vCPUs (AMD EPYC).", "Together these used 7.8 vCPU-hours."]}}